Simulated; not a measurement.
{"formula": "Be2SnSiAs4", "space_group": "I-4", "property": "piezoelectric response", "method": {"name": "r²SCAN, from the Berry phases and stresses of strained cells, the Born charges and the vibrations at Γ, at 0 K", "program": "dft", "known_error": "In our tests of r²SCAN on three crystals like wurtzite, d₃₃ was 2 to 20% from the measured one, and a soft crystal's coefficients, or those whose electrons' and atoms' parts largely cancel, can be much further off."}, "notes": ["The coefficients are the independent ones of one domain, in Voigt's notation, with x along a and y in the plane of a and b. e is for a held strain, and d for a free crystal.", "The values leave out spin–orbit coupling.", "The remaining notes are on the crystal's structure and ground state.", "With spin–orbit coupling a gap in r²SCAN is usually too narrow, so it needn't be nearer the real one than the gap without."], "caution": "Some of these results are doubtful; see the notes after them.", "structure": {"cell": {"a": 5.475, "c": 10.974}, "sites": [["Be", "2a", 0, 0, 0], ["Be", "2c", 0, 0.5, 0.25], ["Sn", "2b", 0, 0, 0.5], ["Si", "2d", 0, 0.5, 0.75], ["As", "8g", 0.2164, 0.23, 0.1322]], "relaxed_in": "r²SCAN", "starting_structure": "a calculated one from the Open Quantum Materials Database"}, "values": {"largest_longitudinal_e_C_per_m2": 0.13, "largest_longitudinal_d_pC_per_N": 1.0, "largest_shear_d_pC_per_N": 1.7, "size_of_hydrostatic_d_pC_per_N": 0.0, "largest_longitudinal_g_mV_m_per_N": 9.2, "largest_thickness_coupling_k2_percent": 0.1, "largest_shear_thickness_coupling_k2_percent": 0.2, "largest_clamped_film_e31f_C_per_m2": 0.11, "largest_harvesting_figure_GPa": 0.1, "e_C_per_m2": {"e14": -0.11, "e15": -0.02, "e31": -0.04, "e36": -0.1}, "d_pC_per_N": {"d14": -1.7, "d15": -0.3, "d31": -0.4, "d36": -1.5}, "elastic_constants_GPa": {"C11": 128, "C12": 49.4, "C13": 48.3, "C33": 127, "C44": 64.7, "C66": 66.3, "C16": 0.5}}, "ground_state": {"method": "r²SCAN", "program": "dft", "energy_above_hull_meV_per_atom": 14, "magnetic_order": "none"}, "notes_on_the_results": {"notes": ["The longitudinal e is largest in size along (x, y, z) = (0.64, 0.51, 0.58), at −0.13 C/m². Of that, −0.60 comes from the electrons with the atoms held, and +0.47 from the atoms' shifts.", "A plate's most nearly longitudinal thickness vibration has a coupling k² of up to 0.1%, with the plate's normal along (x, y, z) = (0.65, 0.49, 0.58). Along it, the static permittivity with the cell held is 12.1, and the stiffness against stretching is 161 GPa. A shear thickness vibration's k² is up to 0.2%, with the normal along (x, y, z) = (0.77, 0.64, 0.00). Its motion is along (x, y, z) = (0.00, 0.00, 1.00), with an e of 0.11 C/m² in size and a stiffness at zero field of 64.7 GPa. The static permittivity along that normal is 12.1.", "In a film that its substrate holds in the plane, the transverse coefficient e₃₁,f, which is the charge on its faces for a stretch in the plane, is up to 0.11 C/m² in size, with the film's normal along (x, y, z) = (0.99, 0.00, 0.13). With that normal, e₃₁,f is +0.11 C/m² for a stretch along (x, y, z) = (0.09, 0.71, −0.70), against −0.10 for one across that. Of the +0.11, +0.50 comes from the electrons with the atoms held, and −0.39 from the atoms' shifts. The harvesting figure e₃₁,f²/ε is up to 0.1 GPa, with the normal along (x, y, z) = (0.99, 0.00, 0.13), where the film's relative permittivity is 12.1.", "In size, the largest longitudinal d is 1.0 pC/N, along (x, y, z) = (0.66, 0.48, 0.58). The largest voltage coefficient g of a plate with electrodes on its faces, which is d over the free crystal's permittivity, both along its normal, is 9.2 mV m/N, along (x, y, z) = (0.66, 0.48, 0.58). The largest shear coefficient of any cut is 1.7 pC/N in size, with the field along (x, y, z) = (0.09, 1.00, 0.00), and the shear in the plane normal to the field. The crystal isn't polar, so an equal pressure on all sides gives no polarisation.", "The electrons' and the atoms' parts largely cancel, so e and the figures that follow from it are rough.", "The remaining notes are on the crystal's structure and ground state.", "At its size, the gap in r²SCAN is typically 20 to 40% too narrow, by our tests, and can be under half the real one."]}, "run_times": {"this_property": ["r²SCAN DFPT Γ-point phonons, permittivity and Born charges with their ground state (8 atoms, 128 k-points, 432-point k-mesh for the density and further k-points of its own for the field's response): 82 s on 16 vCPUs (AMD EPYC).", "r²SCAN single point with Berry-phase polarisation, 5 runs (8 atoms, 6×6×6 k-mesh): 29 to 68 s each on 4 vCPUs (AMD EPYC), summing to 4.0 min.", "Together these used 38 vCPU-minutes."]}}